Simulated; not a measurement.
{"formula": "Hf3ZrN3", "space_group": "I-43m", "property": "Bader charges", "method": {"name": "r²SCAN, with Bader's analysis of the density", "program": "our DFT code", "known_error": "In our tests on over 100 crystals, our DFT code's and VASP's mean charges of an element differed by 0.01 e in the median, and by about 0.3 e at most, in perchlorates, where our DFT code's match a calculation with all the electrons."}, "notes": ["A Bader charge is not an oxidation state: in a salt it's usually smaller, and in an alloy it also counts how the atoms share the space.", "Our own script averages the atoms' charges, and gives any maximum of the density on a bond between two like atoms of a non-metal or metalloid to those atoms.", "Electrons between the atoms, as in an electride, count as an atom's unless the density has a maximum there.", "The values leave out spin–orbit coupling."], "caution": "The crystal's structure or ground state is in some doubt; see the notes after the results.", "values": {"mean_charges_e": {"Hf": 1.65, "Zr": 1.1, "N": -2.01}, "mean_basin_volumes_Å3": {"Hf": 13.5, "Zr": 16.7, "N": 12.1}, "electrons_outside_the_atoms_per_formula_unit": 0.03}, "structure": {"cell": {"a": 9.082}, "sites": [["Hf", "24g", 0.1258, 0.1258, 0.3799], ["Zr", "8c", 0.3729, 0.3729, 0.3729], ["N", "24g", 0.1245, 0.1245, 0.6208]], "relaxed_in": "r²SCAN", "starting_structure": "a calculated one from the Alexandria database"}, "ground_state": {"method": "r²SCAN", "program": "our DFT code", "energy_above_hull_meV_per_atom": 68, "magnetic_order": "ferromagnetic", "kind_of_order_is_decided_in_this_method": false}, "notes_on_the_results": {"notes": ["The density has maxima away from the nuclei, whose 0.03 electrons per formula unit belong to no atom.", "The remaining notes are on the crystal's structure and ground state.", "The magnetic order is undecided, since a rougher run with opposed spins, which are slight within the atomic spheres, ended near or below parallel spins and wasn't followed up. DFT often gives a metal weak moments that the real one lacks, so this one's may not be real."]}, "run_times": {"this_property": ["Our DFT code, r²SCAN single point with Bader charges (28 atoms, 7×7×7 k-mesh, spin-polarised): 92 s on 16 vCPUs (AMD EPYC)."]}}